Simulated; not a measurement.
{"formula": "Mg2SiO4", "space_group": "Fd-3m", "property": "point defect", "of": {"defect": "Al on Si's site"}, "method": {"name": "HSE06 supercell at one k-point, with the atoms held where r²SCAN left them after a search in PBEsol, and corrected for its size", "program": "VASP 6.6.1, with our DFT code for the band gap and the permittivities, and pydefect 0.10.1 for the correction", "known_error": "Only two deep acceptors' levels were checked, which were 0.06 and 0.13 eV deeper than measured; it binds localised holes less deeply than our study in r²SCAN, by up to 2 eV in the widest gaps."}, "notes": ["Only the nearest neighbours are listed, so longer bonds may be left out.", "The remaining notes are on the crystal's structure and ground state.", "A real form can lie above another if it is made at high pressure or temperature. DFT can also misrank two forms, as r²SCAN puts rutile above anatase, and hcp Co above bcc.", "The gap in r²SCAN is typically 20 to 30% too narrow, by our tests."], "caution": "Some of these results are doubtful; see the notes after them.", "structure": {"origin_choice": 2, "cell": {"a": 8.061}, "sites": [["Mg", "16c", 0, 0, 0], ["Si", "8b", 0.375, 0.375, 0.375], ["O", "32e", 0.2558, 0.2558, 0.2558]], "relaxed_in": "r²SCAN", "starting_structure": "a calculated one from the Materials Project"}, "values": {"host_band_gap_eV": 6.98, "stable_charges": [0, -1], "further_charges_may_be_stable": true, "transition_levels": [{"charges": "0/-1", "above_valence_band_eV": 1.07, "below_conduction_band_eV": 5.92}]}, "ground_state": {"method": "r²SCAN", "program": "our DFT code", "energy_above_hull_meV_per_atom": 55, "magnetic_order": "none"}, "notes_on_the_results": {"notes": ["Charges from +3 to −1 were calculated, in a supercell of 84 atoms whose images lie 9.9 Å apart. There, at one mean-value k-point, away from Γ, VASP relaxed 17 defect structures with PBEsol, and then, with r²SCAN, the best at each charge that the defect held. A relaxation stops, often at its first step in the second functional, once it is predicted to gain under 4 meV more in the first or 8 meV in the second, and that gain is counted. One that runs out of steps may have up to 50 meV left. The size correction (after Kumagai and Oba) uses a static permittivity of 7.5.", "VASP then ran HSE06 on two of the defect's structures and on the perfect cell, with the atoms held. Those are the states that were stable in r²SCAN or might become so, and the hybrid hasn't tested any other charge. The valence-band top is the perfect cell's highest level, moved by r²SCAN's step from its k-point to the true top, and the gap of 7.0 eV is HSE06's by our DFT code.", "As the Fermi level rises through the gap, the defect's charge goes from 0 to −1. (0/−1) lies 1.07 eV above the valence-band top and 5.92 eV below the conduction-band bottom. No positive state was found to be stable in the gap (but no starting structure put a second hole into the first one's distortion).", "Counting from the valence-band top, the study from r²SCAN's energies, in the same gap, has (0/−1) at 2.00 eV. That study's energy at a charge of 0 isn't plain r²SCAN's, whose self-interaction tends to spread a carrier. The trapped hole's energy is taken from its orbital, as calculated in the same structure without that carrier.", "At a charge of −1, it has 4 O at 1.79 Å, where Si had 4 O at 1.66 Å. At a charge of 0, with one unpaired electron and 73% of the atoms' spin on one O, it has 4 O at 1.75 to 1.89 Å, where Si had 4 O at 1.66 Å.", "With self-interaction taken out, the study in r²SCAN traps a hole 2.00 eV from the valence-band top, at a charge of 0. Methods can differ by half an eV or more on such a carrier, even on one structure.", "HSE06 often makes so wide a gap too narrow, by a few tenths of an eV or, in the widest, by over 2 eV, so levels may lie further from one edge or both than is given, and one just inside the true gap may be missed.", "The remaining notes are on the crystal's structure and ground state.", "The crystal lies 55 meV per atom above another structure of this formula, a measured one (COD 9014297) in space group Pnma."]}, "run_times": {"this_property": ["Our DFT code, r²SCAN single point (14 atoms, 4×4×4 k-mesh): 2 s on 4 vCPUs (AMD EPYC 9R45).", "Our DFT code, HSE06 single point with band energies (14 atoms, 4×4×4 k-mesh, bands at 1 k-point): 18 s on 16 vCPUs (AMD EPYC).", "Our DFT code, r²SCAN single point with band energies (14 atoms, 5×5×5 k-mesh, bands at 4 k-points): 6 s on 4 vCPUs (AMD EPYC).", "Our DFT code, r²SCAN DFPT Γ-point phonons, permittivity and Born charges with their ground state (14 atoms, 4×4×4 k-mesh, further k-points of its own for the field's response): 22 s on 4 vCPUs (AMD EPYC 9R45).", "pydefect, finite-size charge corrections, 25 runs: 2 to 4 s each on 4 vCPUs (AMD EPYC), summing to 67 s.", "Its runs, timed or not, include those on the perfect crystal, and the semilocal search for the defect's structures."]}}